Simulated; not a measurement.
{"formula": "BiAlO3", "space_group": "Pmc2_1", "property": "Raman spectrum", "method": {"name": "harmonic modes at Γ, from force constants, Born charges and Raman tensors by perturbation theory in r²SCAN, with Placzek's formula for a powder's areas at 532 nm and 300 K, off resonance", "program": "The DFT code, with our own scripts for the modes, their symmetries and their areas", "known_error": "In our tests on 40 insulators, half of 110 measured Raman lines were met within 1.4%, and nine in ten within 7%; the line of largest area was the one that is measured strongest in 8 of 10 crystals (whose spectra we took from memory), and no efficiency was set against a measured one."}, "notes": ["Strongest means of largest area. Widths aren't calculated, and a narrow line may stand taller.", "Only a few kinds of bond are examined in naming a mode's motion, so it may also stretch others.", "The vibrations are calculated without spin–orbit coupling, which can shift them with such heavy atoms.", "Stability away from Γ wasn't calculated.", "The remaining notes are on the crystal's structure and ground state.", "With spin–orbit coupling a gap in r²SCAN is usually too narrow, so it needn't be nearer the real one than the gap without."], "caution": "Some of these results are doubtful; see the notes after them.", "values": {"lines_allowed_by_symmetry": 27, "strongest_line_cm-1": 224, "strongest_line_percent_of_area": 22, "strongest_line_efficiency_1e-9_per_cm_per_sr": 290, "total_efficiency_1e-9_per_cm_per_sr": 1300, "lines": [{"frequency_cm-1": 51, "symmetry": "A2", "area_percent_of_strongest": 27, "kinetic_energy_and_motion": "Bi 100%"}, {"frequency_cm-1": 62, "symmetry": "A1", "area_percent_of_strongest": 45, "kinetic_energy_and_motion": "Bi 89%"}, {"frequency_cm-1": 86, "symmetry": "B1", "area_percent_of_strongest": 19, "kinetic_energy_and_motion": "O 56%, Bi 26%, Al 18%"}, {"frequency_cm-1": 124, "symmetry": "B2", "area_percent_of_strongest": 9, "kinetic_energy_and_motion": "Bi 93%"}, {"frequency_cm-1": 164, "symmetry": "A1", "area_percent_of_strongest": 27, "kinetic_energy_and_motion": "O 90%"}, {"frequency_cm-1": 192, "symmetry": "B2", "area_percent_of_strongest": 46, "kinetic_energy_and_motion": "O 56%, Bi 26%, Al 19%"}, {"frequency_cm-1": 224, "symmetry": "A1", "area_percent_of_strongest": 100, "kinetic_energy_and_motion": "O 64%, Al 20%, Bi 16%"}, {"frequency_cm-1": 295, "symmetry": "A1", "area_percent_of_strongest": 73, "kinetic_energy_and_motion": "Al 48%, O 44%"}, {"frequency_cm-1": 303, "symmetry": "A2", "area_percent_of_strongest": "<1", "kinetic_energy_and_motion": "O 51%, Al 49%"}, {"frequency_cm-1": 308, "symmetry": "B2", "area_percent_of_strongest": 7, "kinetic_energy_and_motion": "O 99%"}, {"frequency_cm-1": 337, "symmetry": "A2", "area_percent_of_strongest": 3, "kinetic_energy_and_motion": "O 78%, Al 21%"}, {"frequency_cm-1": 359, "symmetry": "B2", "area_percent_of_strongest": 2, "kinetic_energy_and_motion": "Al 54%, O 42%"}, {"frequency_cm-1": 385, "symmetry": "A1", "area_percent_of_strongest": 48, "kinetic_energy_and_motion": "O 76%, Al 24%"}, {"frequency_cm-1": 391, "symmetry": "B1", "area_percent_of_strongest": 10, "kinetic_energy_and_motion": "O 74%, Al 26%"}, {"frequency_cm-1": 401, "symmetry": "A1", "area_percent_of_strongest": 5, "kinetic_energy_and_motion": "O 92%"}, {"frequency_cm-1": 409, "symmetry": "B1", "area_percent_of_strongest": 2, "kinetic_energy_and_motion": "O 68%, Al 32%"}, {"frequency_cm-1": 412, "symmetry": "B2", "area_percent_of_strongest": 1, "kinetic_energy_and_motion": "Al 60%, O 39%"}, {"frequency_cm-1": 417, "symmetry": "A2", "area_percent_of_strongest": 4, "kinetic_energy_and_motion": "O 87%"}, {"frequency_cm-1": 461, "symmetry": "A1", "area_percent_of_strongest": 12, "kinetic_energy_and_motion": "O 63%, Al 34%"}, {"frequency_cm-1": 496, "symmetry": "B2", "area_percent_of_strongest": "<1", "kinetic_energy_and_motion": "O 96%"}, {"frequency_cm-1": 534, "symmetry": "B2", "area_percent_of_strongest": "<1", "kinetic_energy_and_motion": "O 74%, Al 26%"}, {"frequency_cm-1": 586, "symmetry": "A1", "area_percent_of_strongest": 9, "kinetic_energy_and_motion": "O 60%, Al 39%; stretches Al–O"}, {"frequency_cm-1": 589, "symmetry": "B2", "area_percent_of_strongest": 3, "kinetic_energy_and_motion": "O 86%; stretches Al–O"}, {"frequency_cm-1": 681, "symmetry": "A2", "area_percent_of_strongest": "<1", "kinetic_energy_and_motion": "O 83%, Al 17%; stretches Al–O"}, {"frequency_cm-1": 684, "symmetry": "A1", "area_percent_of_strongest": 2, "kinetic_energy_and_motion": "O 86%; stretches Al–O"}, {"frequency_cm-1": 689, "symmetry": "B1", "area_percent_of_strongest": "<1", "kinetic_energy_and_motion": "O 85%, Al 15%; stretches Al–O"}, {"frequency_cm-1": 754, "symmetry": "B2", "area_percent_of_strongest": "<1", "kinetic_energy_and_motion": "O 87%; stretches Al–O"}], "optical_modes_by_where_symmetry_allows_them": {"Raman": "5A2", "Raman and infrared": "9A1 + 4B1 + 9B2"}, "mean_electronic_permittivity": 5.07}, "structure": {"cell": {"a": 3.637, "b": 5.593, "c": 5.75}, "sites": [["Bi", "2a", 0, 0.1952, 0], ["Al", "2b", 0.5, 0.2953, 0.4372], ["O", "2a", 0, 0.2381, 0.3819], ["O", "2b", 0.5, 0.0222, 0.6247], ["O", "2b", 0.5, 0.4635, 0.144]], "relaxed_in": "r²SCAN", "starting_structure": "a calculated one from the Alexandria database"}, "ground_state": {"method": "r²SCAN", "program": "dft", "energy_above_hull_meV_per_atom": 59, "magnetic_order": "none"}, "notes_on_the_results": {"notes": ["The line at 295 cm⁻¹ is 73% as strong as the strongest, so the calculation's error could make them change places.", "In the vibration at 224 cm⁻¹, with the largest move of an atom taken as 0.1 Å, the first-order changes of length include 0.00 to +0.03 Å for Al–O (1.80 to 1.93 Å long, and changing most at 1.93) and −0.04 to +0.05 Å for Bi–O (2.21 to 2.52 Å long, and changing most at 2.21).", "For the three strongest lines, the sites with at least 15% of the kinetic energy are: O2 (53%), Al (20%) and Bi (16%) in the A1 line at 224 cm⁻¹; Al (48%) and O1 (25%) in the A1 line at 295 cm⁻¹; O3 (30%), O1 (25%), Al (24%) and O2 (21%) in the A1 line at 385 cm⁻¹. An element's sites are numbered in the structure's order.", "Polar modes are given at their transverse frequencies, with only the Raman area that is scattered within about 15 cm⁻¹ of those. Their longitudinal and oblique waves scatter at other frequencies, up to 790 cm⁻¹, and are left out of the lines, the total and the shares.", "The remaining notes are on the crystal's structure and ground state.", "Another structure of this formula, one built by analogy with a form of BiGaO₃, in space group Pcca, lies 13 meV per atom below the crystal.", "Another structure of this formula, a measured one (COD 4002369) in space group R3c, lies 6 meV per atom below the crystal.", "Without spin–orbit coupling, a wide gap in r²SCAN of an oxide of Bi is typically within about 10% of the measured edge of absorption."]}, "run_times": {"this_property": ["r²SCAN DFPT Γ-point phonons, permittivity and Born charges with their ground state (10 atoms, 72 k-points, further k-points of its own for the field's response): 12 s on 16 vCPUs (AMD EPYC).", "r²SCAN DFPT Γ-point phonons with their ground state (10 atoms, 300 k-points): 23 s on 16 vCPUs (AMD EPYC).", "r²SCAN DFPT Raman tensors and χ⁽²⁾ with their ground state (10 atoms, 45 k-points, 140-point k-mesh for the density and further k-points of its own for the field's response): 59 s on 16 vCPUs (Intel Xeon).", "Together these used 25 vCPU-minutes."]}}